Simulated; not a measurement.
{"formula": "Sr3Cu4Ag2", "space_group": "C2/m", "property": "plasma frequency and Fermi velocity", "method": {"name": "r²SCAN", "program": "The DFT code and BoltzTraP2 26.3.1", "known_error": "In our tests on 28 metals, its plasma frequencies missed the measured ones by 13% in the median and were mostly too high, most of all in the magnets Fe and FeSn, at 1.7 and 2.6 times the measured."}, "notes": ["BoltzTraP2 interpolated the bands from 2023 irreducible k-points. The sums over the Fermi surface are at 300 K, without spin–orbit coupling. The plasma frequency is Drude's, unscreened. All electrons are taken to have one mean free path λ, which isn't calculated. Correlations that make electrons heavier are left out."], "values": {"plasma_frequency_eV": 4.86, "rms_fermi_velocity_1e5_m_per_s": 7.71, "resistivity_times_mean_free_path_1e-16_ohm_m2": 16.5, "lowest_plasma_frequency_eV": 3.92, "highest_plasma_frequency_eV": 5.28, "resistivity_times_mean_free_path_along_best_axis_1e-16_ohm_m2": 14.3, "resistivity_times_mean_free_path_along_worst_axis_1e-16_ohm_m2": 23.9}, "structure": {"cell": {"a": 11.398, "b": 4.39, "c": 8.739, "beta": 103.47}, "sites": [["Sr", "2a", 0, 0, 0], ["Sr", "4i", 0.3365, 0, 0.3305], ["Cu", "4i", 0.0542, 0, 0.3975], ["Cu", "4i", 0.2729, 0, 0.9536], ["Ag", "4i", 0.3846, 0, 0.7233]], "relaxed_in": "r²SCAN", "starting_structure": "a calculated one from the Alexandria database"}, "ground_state": {"method": "r²SCAN", "program": "dft", "energy_above_hull_meV_per_atom": 58, "magnetic_order": "none"}, "notes_on_the_results": {"notes": ["The plasma frequency is 5.28 eV at 13° from [10−1], 5.27 along b and 3.92 at 3° from [101], with a root mean square of 4.86. On their own k-mesh, these sums have 0.36 states per eV and atom at the Fermi level.", "The resistivity times λ is 14.3 × 10⁻¹⁶ Ω m² along b, 14.4 at 12° from [10−1] and 23.9 at 4° from [101], with a harmonic mean of 16.5."]}, "run_times": {"this_property": ["r²SCAN single point with band energies, 8 runs (9 atoms, 240 k-points): from 19 s (bands at 112 k-points) to 45 s (bands at 320 k-points) on 16 vCPUs, summing to 3.7 min.", "BoltzTraP2, band interpolation and Boltzmann transport, 4 runs (9 atoms, 5 bands): from 6 s (112 irreducible k-points) to 20 s (2,023 irreducible k-points) on 4 vCPUs (AMD EPYC), summing to 40 s.", "Together these used 61 vCPU-minutes."]}}